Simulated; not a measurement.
{"formula": "C18H12ClCu2N4O2", "space_group": "Ama2", "property": "refractive index and optical absorption", "method": {"name": "r²SCAN+rVV10 by independent particles, moved to HSE06's gap, without excitons, local fields, phonons or spin–orbit coupling", "program": "dft", "known_error": "We have no test on magnets, and in our tests on 54 other crystals with direct gaps over 1.2 eV, it missed the refractive index measured below the gap by 3% on average."}, "notes": ["In a magnet one shift for all transitions is crude, and those within an ion's own shell, which colour many such crystals, are missing. Local fields would lower the index and the absorption most for light polarised perpendicular to its chains.", "The onsets share the error of HSE06's gap. In our tests on nine magnetic oxides of copper, HSE06's gap was always wider than the measured one, by 1.4 eV on average.", "The remaining notes are on the crystal's structure and ground state.", "r²SCAN binds monovalent Cu in oxides too weakly against divalent Cu and the metal, by about 0.1 eV for each Cu atom in our test against measurement. So it makes Cu₂O unstable against CuO and Cu, though the real one is stable. r²SCAN binds monovalent Cu in halides too weakly against divalent Cu and the metal, by 0.3 to 0.5 eV for each Cu atom in our tests against measurement. So it makes the real CuCl, CuBr and CuI unstable, and halides with less Cu too stable.", "Without a U, the gap in r²SCAN+rVV10 of a compound with moments on an open d shell can be several times too narrow.", "r²SCAN+rVV10 can choose the wrong magnetic order, or give one to a crystal that really has none."], "caution": "Some of these results are doubtful; see the notes after them.", "structure": {"cell": {"a": 13.205, "b": 10.076, "c": 11.764}, "sites": [["Cu", "4a", 0, 0, -0.002], ["Cu", "4b", 0.25, 0.0781, 0.3025], ["C", "8c", 0.011, 0.3082, 0.9889], ["C", "8c", 0.0315, 0.225, 0.5934], ["C", "8c", 0.0523, 0.1474, 0.4031], ["C", "8c", 0.1354, 0.2161, 0.6083], ["C", "8c", 0.145, 0.4428, 0.2942], ["C", "8c", 0.1941, 0.0363, 0.0848], ["C", "8c", 0.1945, 0.1767, 0.5164], ["C", "8c", 0.1964, 0.4776, 0.3938], ["C", "8c", 0.1972, 0.4104, 0.1965], ["O", "8c", 0.1501, 0.062, 0.1791], ["N", "8c", 0.1423, 0.0078, 0.9914], ["N", "8c", 0.1524, 0.141, 0.4165], ["H", "8c", 0.0167, 0.2406, 0.1619], ["H", "8c", 0.0233, 0.1168, 0.3209], ["H", "8c", 0.0628, 0.4404, 0.2963], ["H", "8c", 0.0916, 0.3016, 0.9716], ["H", "8c", 0.1573, 0.3861, 0.1191], ["H", "8c", 0.17, 0.2433, 0.6888], ["Cl", "4b", 0.25, 0.3402, 0.8668]], "relaxed_in": "r²SCAN+rVV10", "starting_structure": "a measured one from the Crystallography Open Database"}, "values": {"refractive_index_at_long_wavelengths": 1.92, "electronic_permittivity": 3.7, "refractive_index_at_589_nm": 2.01, "refractive_index_at_589_nm_by_polarisation": {"along a": 2.12, "along b": 1.69, "along c": 2.17}, "birefringence_at_long_wavelengths": 0.408, "birefringence_at_589_nm": 0.474, "abbe_number": 13, "onset_of_direct_absorption_at_1_per_μm_eV": 2.91, "onset_above_band_gap_eV": 0.19, "onset_of_direct_absorption_at_10_per_μm_eV": 3.93, "direct_absorption_at_589_nm_per_μm": 0, "efficiency_of_an_ideal_solar_cell_0.5_μm_thick_by_direct_absorption_percent": 4.0}, "ground_state": {"method": "r²SCAN+rVV10", "program": "dft", "energy_above_hull_meV_per_atom": 223, "magnetic_order": "ferromagnetic", "kind_of_order_is_decided_in_this_method": false}, "notes_on_the_results": {"notes": ["Every transition is moved up by 1.41 eV, which makes the least direct gap 2.81 eV, as in HSE06. The band gap in HSE06 is 2.73 eV, and without a phonon or the flip of a spin nothing is absorbed between the two.", "The transition across r²SCAN+rVV10's least direct gap, at Γ, is forbidden or nearly so: its Kane energy 2|p|²/m is under 0.01 eV. The first transition at that point whose mean Kane energy is 1 eV or more lies 1.39 eV higher.", "Some polarisation reaches 1 per μm at 2.84 eV, but from 3.08 to 3.33 eV none does, and only at 3.38 eV do they all. By axis, it is first reached at 2.84 eV along a, 3.38 eV along b and 2.90 eV along c. In between, the strongest absorption falls back to 0.00 per μm, at 3.13 eV.", "Up to 10 eV, the mean ε₂, smoothed by 0.1 eV, has 7 peaks, of which the lowest in energy and the most prominent are 0.27 at 3.0 eV, 3.7 at 4.2 eV, 3.3 at 5.0 eV and 2.0 at 9.0 eV.", "Sunlight (AM1.5G) offers 3.7 mA/cm² above the band gap of 2.73 eV, of which a film 500 nm thick on a mirror, with no reflection at its front, absorbs 1.8 by direct transitions. With only the radiative loss of a perfect absorber with that gap, a film's efficiency would be 4.0%.", "A weaker band lies below the main absorption, and the onset at 1 per μm may be either's.", "The remaining notes are on the crystal's structure and ground state.", "Its volume ends 6% smaller than in the measured structure from which it began. The calculation leaves out thermal and zero-point expansion.", "The magnetic order is undecided, since the lowest states are too close to rank with confidence."]}, "run_times": {"this_property": ["HSE06 single point with band energies (78 atoms, 8 k-points, bands at 5 k-points, spin-polarised): 1.8 min on 32 vCPUs (AMD EPYC).", "r²SCAN+rVV10 single point with independent-particle optics (78 atoms, 75 k-points, 351 bands, k·p interpolation between the k-points, spin-polarised): 3.8 min on 16 vCPUs (AMD EPYC).", "r²SCAN+rVV10 single point with independent-particle optics (78 atoms, 75 k-points, 1 k-point for the optics, 93 empty bands, spin-polarised): 4.3 min on 16 vCPUs (AMD EPYC).", "Together these used 3.1 vCPU-hours."]}}